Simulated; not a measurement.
{"formula": "Cs2KAsCl6", "space_group": "Fm-3m", "property": "relaxed structure and formation energy", "method": {"name": "r²SCAN+rVV10", "program": "dft"}, "notes": ["A learned potential took the relaxation's first steps, and DFT finished it. No distortion of lower symmetry was looked for, except any that an order of spins or orbitals brings, so the crystal may be unstable against one.", "The hull is built from a list of measured and predicted phases of these elements, in the same method. Most of those were relaxed by a learned potential and then loosely by DFT, which in a few left the potential's cell as it was.", "The formation energy is relative to bcc Cs, bcc K, grey As and Cl₂ molecules.", "Our list of phases has no other structure of this formula, so none was compared.", "The relaxed crystal is itself among the listed phases, one from the Materials Project.", "The gap of a halide in r²SCAN+rVV10 is typically 25 to 35% too narrow, by our tests."], "values": {"formation_energy_eV_per_atom": -1.784, "energy_above_hull_meV_per_atom": 32, "cohesive_energy_eV_per_atom": 3.13, "band_gap_eV": 3.69, "gap_is_direct": true, "least_direct_gap_eV": 3.69, "density_g_per_cm3": 3.11, "volume_Å3_per_atom": 31.6, "magnetic_order": "none", "dimensions_of_bonding": 3, "is_polar": false, "nearest_neighbours_Å": {"As–Cl": 2.49, "K–Cl": 2.92, "Cs–Cl": 3.83}, "neighbours": {"Cs": "12 Cl at 3.83 Å [CsCl₁₂ cuboctahedron]", "K": "6 Cl at 2.92 Å [KCl₆ octahedron]", "As": "6 Cl at 2.49 Å [AsCl₆ octahedron]", "Cl": "1 As at 2.49 Å, 1 K at 2.92 Å and 4 Cs at 3.83 Å"}, "lowest_mixture_of_other_formulas": [{"formula": "Cs3As2Cl9", "space_group": "P-3m1", "share_of_atoms": 0.7, "formation_energy_eV_per_atom": -1.607, "structure_is_from": "the Materials Project"}, {"formula": "KCl", "space_group": "Fm-3m", "share_of_atoms": 0.2, "formation_energy_eV_per_atom": -2.288, "structure_is_from": "the Materials Project"}, {"formula": "CsCl", "space_group": "Pm-3m", "share_of_atoms": 0.1, "formation_energy_eV_per_atom": -2.341, "structure_is_from": "the Materials Project"}], "energy_above_that_mixture_meV_per_atom": 32}, "structure": {"cell": {"a": 10.813}, "sites": [["Cs", "8c", 0.25, 0.25, 0.25], ["K", "4a", 0, 0, 0], ["As", "4b", 0.5, 0.5, 0.5], ["Cl", "24e", 0.2701, 0, 0]], "relaxed_in": "r²SCAN+rVV10", "before_relaxation": {"source": "a calculated one from the Open Quantum Materials Database", "space_group": "Fm-3m", "cell": {"a": 10.968}, "sites": [["Cs", "8c", 0.25, 0.25, 0.25], ["K", "4a", 0, 0, 0], ["As", "4b", 0.5, 0.5, 0.5], ["Cl", "24e", 0.2711, 0, 0]]}}, "notes_on_the_results": {"notes": ["No moments survive from a start with parallel spins.", "The band gap is direct, at L."], "on_the_method": {"known_error": "On compounds with a large volume per atom in our tests, it missed measured formation enthalpies by 0.06 eV per atom and volumes by 1.7% on average. Its competing phases and elements may have used any of our builds. Put on one zero, their energies agreed within 0.13 meV per atom in nine of ten, but about one magnetic run in fifty ended in another state."}}, "run_times": {"relaxation_and_ground_state": ["The learned potential PET-MAD, first guess at the structure, which DFT may not use (10 atoms): 12 s on 4 vCPUs (AMD EPYC).", "r²SCAN+rVV10 single point, 2 runs (10 atoms): 11 s (5×5×5 k-mesh) and 15 s (3×3×3 k-mesh, spin-polarised) on 4 vCPUs (Intel Xeon).", "r²SCAN+rVV10 relaxation (10 atoms, 3×3×3 k-mesh, 5 steps): 15 s on 4 vCPUs (Intel Xeon).", "r²SCAN+rVV10 single point with band energies, 2 runs (10 atoms, 3×3×3 k-mesh): 10 s (bands at 3 k-points) and 17 s (bands at 22 k-points) on 4 vCPUs (Intel Xeon).", "Together these used 5.3 vCPU-minutes."]}}